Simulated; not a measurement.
{"formula": "Ag2CuAsS4", "space_group": "I-4", "property": "shifts of the vibrations at Γ with pressure", "method": {"name": "harmonic modes at Γ, from force constants by perturbation theory in r²SCAN, in cells with 2% less and more volume, with the shape and atoms relaxed", "program": "The DFT code, with our own scripts for the modes and their slopes", "known_error": "In our tests on 14 insulators without moments, half of 62 measured slopes, all under 10 cm⁻¹ per GPa, were met within 0.4, and nine in ten within 1.1."}, "notes": ["A Grüneisen parameter is −d ln ν/d ln V, and a slope is that times the frequency over the bulk modulus, both at zero pressure and 0 K.", "Under 50 cm⁻¹ neither a Grüneisen parameter nor a slope counts as a value, since a small error in the forces can change them much.", "In our tests, two codes' Grüneisen parameters differed by up to 0.15 for lines above 170 cm⁻¹, and mostly by up to 0.4 for those from 90 to 150, and none under 90 was compared. For a line near 90 cm⁻¹ that pressure softens fast, they were −5.9 and −4.4.", "Polar modes are taken at their transverse frequencies.", "The remaining notes are on the crystal's structure and ground state.", "r²SCAN puts Cu's and Ag's filled d levels too high, so such a compound's gap is typically 0.6 to 1.1 eV too narrow, and can close."], "structure": {"cell": {"a": 5.696, "c": 10.343}, "sites": [["Ag", "2a", 0, 0, 0], ["Ag", "2c", 0, 0.5, 0.25], ["Cu", "2b", 0, 0, 0.5], ["As", "2d", 0, 0.5, 0.75], ["S", "8g", 0.2045, 0.7426, 0.6251]], "relaxed_in": "r²SCAN", "starting_structure": "a calculated one from the Alexandria database"}, "values": {"highest_mode_slope_cm-1_per_GPa": 7.5, "highest_mode_gruneisen_parameter": 1.39, "least_gruneisen_parameter_of_modes_from_50_cm-1": 0.7, "modes": [{"frequency_cm-1": 20, "symmetry": "E", "allowed_in": "Raman and infrared", "gruneisen_parameter": null, "slope_cm-1_per_GPa": null, "kinetic_energy_and_motion": "Ag 76%, S 15%"}, {"frequency_cm-1": 51, "symmetry": "B", "allowed_in": "Raman and infrared", "gruneisen_parameter": 0.7, "slope_cm-1_per_GPa": 0.6, "kinetic_energy_and_motion": "Ag 79%"}, {"frequency_cm-1": 62, "symmetry": "B", "allowed_in": "Raman and infrared", "gruneisen_parameter": 1.2, "slope_cm-1_per_GPa": 1.2, "kinetic_energy_and_motion": "Ag 60%, Cu 16%, As 15%"}, {"frequency_cm-1": 86, "symmetry": "E", "allowed_in": "Raman and infrared", "gruneisen_parameter": 1.3, "slope_cm-1_per_GPa": 1.8, "kinetic_energy_and_motion": "Ag 38%, Cu 37%"}, {"frequency_cm-1": 133, "symmetry": "E", "allowed_in": "Raman and infrared", "gruneisen_parameter": 2.2, "slope_cm-1_per_GPa": 4.6, "kinetic_energy_and_motion": "Ag 27%, Cu 27%, As 25%"}, {"frequency_cm-1": 149, "symmetry": "B", "allowed_in": "Raman and infrared", "gruneisen_parameter": 1.7, "slope_cm-1_per_GPa": 3.9, "kinetic_energy_and_motion": "Cu 48%, S 23%, As 19%"}, {"frequency_cm-1": 214, "symmetry": "E", "allowed_in": "Raman and infrared", "gruneisen_parameter": 1.86, "slope_cm-1_per_GPa": 6.1, "kinetic_energy_and_motion": "S 82%"}, {"frequency_cm-1": 218, "symmetry": "B", "allowed_in": "Raman and infrared", "gruneisen_parameter": 0.86, "slope_cm-1_per_GPa": 2.9, "kinetic_energy_and_motion": "S 79%, As 16%"}, {"frequency_cm-1": 234, "symmetry": "A", "allowed_in": "Raman", "gruneisen_parameter": 1.38, "slope_cm-1_per_GPa": 5.0, "kinetic_energy_and_motion": "S 100%"}, {"frequency_cm-1": 251, "symmetry": "E", "allowed_in": "Raman and infrared", "gruneisen_parameter": 2.01, "slope_cm-1_per_GPa": 7.8, "kinetic_energy_and_motion": "S 75%; stretches Cu–S"}, {"frequency_cm-1": 266, "symmetry": "A", "allowed_in": "Raman", "gruneisen_parameter": 1.68, "slope_cm-1_per_GPa": 6.9, "kinetic_energy_and_motion": "S 100%"}, {"frequency_cm-1": 292, "symmetry": "B", "allowed_in": "Raman and infrared", "gruneisen_parameter": 1.68, "slope_cm-1_per_GPa": 7.6, "kinetic_energy_and_motion": "S 89%; stretches Cu–S"}, {"frequency_cm-1": 327, "symmetry": "A", "allowed_in": "Raman", "gruneisen_parameter": 1.38, "slope_cm-1_per_GPa": 7.0, "kinetic_energy_and_motion": "S 100%; stretches As–S"}, {"frequency_cm-1": 347, "symmetry": "E", "allowed_in": "Raman and infrared", "gruneisen_parameter": 1.51, "slope_cm-1_per_GPa": 8.1, "kinetic_energy_and_motion": "S 69%, As 31%; stretches As–S"}, {"frequency_cm-1": 349, "symmetry": "B", "allowed_in": "Raman and infrared", "gruneisen_parameter": 1.39, "slope_cm-1_per_GPa": 7.5, "kinetic_energy_and_motion": "S 67%, As 32%; stretches As–S"}], "bulk_modulus_GPa": 65, "percent_change_of_axes_for_1_percent_of_volume": {"a": 0.26, "c": 0.48}}, "ground_state": {"method": "r²SCAN", "program": "dft", "energy_above_hull_meV_per_atom": 13, "magnetic_order": "none"}, "notes_on_the_results": {"notes": ["A separate calculation of its harmonic spectrum, by frozen waves, found no imaginary mode at its own wavevectors."]}, "run_times": {"this_property": ["r²SCAN relaxation in a fixed cell, 7 runs (8 atoms, 245 k-points): from 7 s to 17 s (both of those: 3 steps) on 16 vCPUs (AMD EPYC), summing to 70 s.", "r²SCAN DFPT Γ-point phonons with their ground state, 4 runs (8 atoms): from 30 s (245 k-points) to 2.0 min (972 k-points) on 16 vCPUs (AMD EPYC), summing to 6.0 min.", "Together these used 1.9 vCPU-hours."]}}